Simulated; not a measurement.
{"formula": "CoNi2IrAl4", "space_group": "R-3m", "property": "Mössbauer parameters", "of": {"nucleus": "193Ir"}, "method": {"name": "r²SCAN", "program": "dft", "known_error": "These runs use the DFT code's usual PAW data, as the ground state did."}, "notes": ["The hyperfine field rests on the calculated magnetic order, leaves out its orbital and dipolar parts, which can be as large, and isn't given as a value. It has hardly been tested at this nucleus, and may be several times off.", "Spin–orbit coupling is left out, which can move the gradients at and beside Ir. In our tests it moved some heavy elements' by next to nothing, and Bi's in Bi₂Se₃ by over half.", "The gradients are those of the magnetic state, whose order, uneven filling of the orbitals or slight distortion can give a site a gradient or an asymmetry that the structure's symmetry forbids.", "The line was fitted to shifts from −2.26 to +0.26 mm/s, so one outside that range may be further off.", "The remaining notes are on the crystal's structure and ground state.", "r²SCAN puts the magnetic metals Cr, Fe and Co too low in energy beside many of their compounds, so one that has been made can seem unstable, most of all where that element is among its competing phases.", "r²SCAN can give a metal moments that are too large, or that the real one lacks, and can choose the wrong order."], "values": {"sites": {"Ir": {"isomer_shift_mm_per_s": 0.33, "quadrupole_splitting_mm_per_s": 0.23, "Vzz_1e21_V_per_m2": 1.49, "asymmetry": 0, "Vzz_axis": "along c (towards a neighbouring Al)", "contact_hyperfine_field_T": null}}}, "structure": {"cell": {"a": 4.112, "c": 20.135}, "sites": [["Co", "3a", 0, 0, 0], ["Ni", "6c", 0, 0, 0.2497], ["Ir", "3b", 0, 0, 0.5], ["Al", "6c", 0, 0, 0.1223], ["Al", "6c", 0, 0, 0.3725]], "relaxed_in": "r²SCAN", "starting_structure": "a calculated one from the Alexandria database"}, "ground_state": {"method": "r²SCAN", "program": "dft", "energy_above_hull_meV_per_atom": 32, "magnetic_order": "ferromagnetic"}, "notes_on_the_results": {"notes": ["The parameters are for atoms at rest. Velocities are for the γ ray of 73 keV. The splitting has the sign of eQVzz, for the ground level's tabulated quadrupole moment Q of +751 mb (Stone, IAEA, INDC(NDS)-0833, 2021).", "At Ir, a coarser mesh of k-points changes the quadrupole splitting by 0.01 mm/s.", "At Ir the calculation gives a contact hyperfine field of +70.7 T, counted as positive along the crystal's net spin moment.", "By Löwdin's projections in the DFT code, Ir's d orbitals hold 8.28 electrons, and dxy + dx²−y² − (dxz + dyz)/2 − dz² is +0.02, with z along the axis of Vzz. These counts move charge from anions to cations, so they compare only between sites with like neighbours, and to about 0.03 electron. A positive imbalance makes Vzz more positive, but uneven p orbitals, which aren't counted, often outweigh it.", "The isomer shift is against Ir metal, from the density at the nucleus by a straight line that is fitted to the measured shifts of 7 sites. So few sites make the known error itself unsure, and five of them are complex ions, which we calculated in salts of our own choice."]}, "run_times": {"this_property": ["r²SCAN single point with electric field gradients (8 atoms, 4,000 k-points, spin-polarised): 83 s on 16 vCPUs (Intel Xeon).", "r²SCAN single point with electric field gradients on a coarser k-mesh as a check (8 atoms, 2,048 k-points, spin-polarised): 1.8 min on 4 vCPUs (Intel Xeon).", "r²SCAN single point (8 atoms, 1,600 k-points, spin-polarised): 30 s on 16 vCPUs (AMD EPYC).", "Together these used 37 vCPU-minutes."]}}